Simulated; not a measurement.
{"formula": "FeCo3Ga2", "space_group": "P-3m1", "property": "electric field gradients and quadrupole couplings", "method": {"name": "r²SCAN", "program": "dft", "known_error": "In our tests on 74 crystals, none a known magnet or with a U, 83 quadrupole couplings lay typically 10% from the measured ones, but small ones can be far off, and in four salts with nearly degenerate d orbitals Fe's Mössbauer splittings were mostly 1.6 to 3 times too large."}, "notes": ["The gradients are for atoms at rest. Vzz is the tensor's principal value of largest size. A coupling is the size of eQVzz/h, for the isotope's tabulated quadrupole moment Q (Stone, IAEA, INDC(NDS)-0833, 2021). A site's number counts its element's sites in the structure's order.", "The gradients are those of the magnetic state, whose order, uneven filling of the orbitals or slight distortion can give a site a gradient or an asymmetry that the structure's symmetry forbids. Where it makes a site's atoms differ, the largest is given. An NQR line leaves out the hyperfine field of that order, which would split it.", "The remaining notes are on the crystal's structure and ground state.", "r²SCAN puts the magnetic metals Cr, Fe and Co too low in energy beside many of their compounds, so one that has been made can seem unstable, most of all where that element is among its competing phases.", "r²SCAN can give a metal moments that are too large, or that the real one lacks, and can choose the wrong order."], "caution": "Some of these results are doubtful; see the notes after them.", "structure": {"cell": {"a": 4.02, "c": 9.912}, "sites": [["Fe", "2d", "1/3", "2/3", 0.1647], ["Co", "2c", 0, 0, 0.2497], ["Co", "2d", "1/3", "2/3", 0.4172], ["Co", "2d", "1/3", "2/3", 0.9169], ["Ga", "1a", 0, 0, 0], ["Ga", "1b", 0, 0, 0.5], ["Ga", "2d", "1/3", "2/3", 0.6724]], "relaxed_in": "r²SCAN", "starting_structure": "a guess, made by putting other elements into another crystal's structure, and relaxing or resizing it with learned potentials"}, "values": {"sites": {"Fe": {"Vzz_1e21_V_per_m2": -0.14, "asymmetry": 0.0}, "Co1": {"Vzz_1e21_V_per_m2": 0.58, "asymmetry": 0.0, "isotope": "59Co", "quadrupole_coupling_size_MHz": 5.92, "highest_NQR_line_MHz": 1.27}, "Co2": {"Vzz_1e21_V_per_m2": -0.78, "asymmetry": 0.0, "isotope": "59Co", "quadrupole_coupling_size_MHz": 7.9, "highest_NQR_line_MHz": 1.69}, "Co3": {"Vzz_1e21_V_per_m2": -0.12, "asymmetry": 0.0, "isotope": "59Co", "quadrupole_coupling_size_MHz": 1.27, "highest_NQR_line_MHz": 0.272}, "Ga1": {"Vzz_1e21_V_per_m2": 0.38, "asymmetry": 0.0, "Vzz_axis": "along c (towards a neighbouring Co)", "isotope": "69Ga", "quadrupole_coupling_size_MHz": 1.59, "highest_NQR_line_MHz": 0.793}, "Ga2": {"Vzz_1e21_V_per_m2": 1.11, "asymmetry": 0.0, "Vzz_axis": "along c (towards a neighbouring Co)", "isotope": "69Ga", "quadrupole_coupling_size_MHz": 4.61, "highest_NQR_line_MHz": 2.3}, "Ga3": {"Vzz_1e21_V_per_m2": 0.52, "asymmetry": 0.0, "Vzz_axis": "along c (towards a neighbouring Co)", "isotope": "69Ga", "quadrupole_coupling_size_MHz": 2.14, "highest_NQR_line_MHz": 1.07}}}, "ground_state": {"method": "r²SCAN", "program": "dft", "energy_above_hull_meV_per_atom": 8, "magnetic_order": "antiferromagnetic"}, "notes_on_the_results": {"notes": ["By Löwdin's projections, Ga1's p orbital along the axis of Vzz holds 0.96 electrons, and the two across it 0.97 each on average; Ga2's p orbital along the axis of Vzz holds 0.81 electrons, and the two across it 0.83 each on average; Ga3's p orbital along the axis of Vzz holds 0.90 electrons, and the two across it 0.91 each on average. These counts move charge from anions to cations, so they compare only between sites with like neighbours, and to about 0.03 electron. In our tests an imbalance of under 0.2 electron followed the gradient poorly.", "At Fe, Co1, Co2 and Co3, a coarser mesh of k-points may change the gradient by up to a quarter, or by 0.04 × 10²¹ V/m² where it is small.", "The remaining notes are on the crystal's structure and ground state.", "Learned potentials relaxed some other structures of this formula and put them higher, and DFT didn't calculate them, so one may still be lower."]}, "run_times": {"this_property": ["r²SCAN single point with electric field gradients, 2 runs (24 atoms, spin-polarised): 39 s (288 k-points) and 1.8 min (882 k-points) on 16 vCPUs (AMD EPYC).", "r²SCAN single point (24 atoms, 288 k-points, spin-polarised): 42 s on 16 vCPUs (AMD EPYC).", "Together these used 50 vCPU-minutes."]}}